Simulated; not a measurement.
{"formula": "NaYTe2", "space_group": "R-3m", "property": "band gap", "method": {"name": "HSE06, without phonons or spin–orbit coupling, but for the values that name the coupling", "program": "dft", "known_error": "In our tests on 150 semiconductors to which it gave 1 to 4 eV, HSE06 missed the measured gap by 0.3 eV on average, and was up to about 1 eV too narrow in ionic ones."}, "notes": ["The change that spin–orbit coupling makes to the gap is from HSE06 made self-consistent with it.", "In our tests on 16 gaps under 4 eV, HSE06 with the coupling was 0.2 eV narrower than measured on average, and it can be 1 eV narrower in an ionic crystal.", "Coordinates of k are in the reciprocal axes of the conventional cell."], "structure": {"cell": {"a": 4.402, "c": 22.268}, "sites": [["Na", "3a", 0, 0, 0], ["Y", "3b", 0, 0, 0.5], ["Te", "6c", 0, 0, 0.2452]], "relaxed_in": "r²SCAN+rVV10", "starting_structure": "a calculated one, made by putting other elements into a structure from the Materials Project or the Crystallography Open Database and relaxing it with the learned potential PET-OMat"}, "values": {"band_gap_eV": 1.84, "gap_type": "indirect", "valence_top_at": "Γ", "conduction_bottom_at": "zone-boundary point k = (0, 0.5, 1)", "least_direct_gap_eV": 2.97, "least_direct_gap_at": "Γ", "band_gap_with_spin_orbit_eV": 1.52, "least_direct_gap_with_spin_orbit_eV": 2.64}, "ground_state": {"method": "r²SCAN+rVV10", "program": "dft", "energy_above_hull_meV_per_atom": 0, "band_gap_eV": 1.49, "band_gap_with_spin_orbit_eV": 1.2, "magnetic_order": "none"}, "run_times": {"this_property": ["HSE06 single point with band energies (4 atoms, 108 k-points, bands at 2 k-points): 8 s on 16 vCPUs (AMD EPYC).", "HSE06 single point (4 atoms, 32 k-points): 4 s on 16 vCPUs (AMD EPYC).", "HSE06+SOC single point (4 atoms, 32 k-points): 18 s on 16 vCPUs (Intel Xeon).", "Together these used 8.0 vCPU-minutes."]}}